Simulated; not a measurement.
{"formula": "CaLaB", "space_group": "Cmcm", "property": "a calculation that gave no result", "of": {"calculation": "magnetocrystalline anisotropy", "settings": {"functional": "r2SCAN", "self-consistent": false}}, "method": {"name": "magnetocrystalline anisotropy, for the crystal as relaxed in r²SCAN", "program": "dft"}, "caution": "The crystal's structure or ground state is in some doubt; see the notes after the results.", "structure": {"cell": {"a": 3.771, "b": 27.197, "c": 3.308}, "sites": [["Ca", "4c", 0, 0.1929, 0.25], ["La", "4c", 0, 0.4348, 0.25], ["B", "4c", 0, 0.0091, 0.25]], "relaxed_in": "r²SCAN", "starting_structure": "a calculated one from the Alexandria database"}, "ground_state": {"method": "r²SCAN", "program": "dft", "energy_above_hull_meV_per_atom": 80, "magnetic_order": "ferromagnetic", "kind_of_order_is_decided_in_this_method": false}, "notes_on_the_results": {"notes": ["The anisotropy is not settled, since the spins' response to spin–orbit coupling could not be solved.", "The remaining notes are on the crystal's structure and ground state.", "The magnetic order is undecided, since a rougher run with opposed spins, which are slight within the atomic spheres, ended near or below parallel spins and wasn't followed up. DFT often gives a metal weak moments that the real one lacks, so this one's may not be real."]}, "run_times": {"this_calculation": ["r²SCAN single point with force-theorem magnetic anisotropy, stopped by an error (6 atoms, 240 k-points, spin-polarised): 50 s on 16 vCPUs (Intel Xeon)."]}}